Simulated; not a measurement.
{"formula": "Rb2ZnH4", "space_group": "Pnma", "property": "point defect", "of": {"defect": "interstitial Rb"}, "method": {"name": "HSE06 supercell at one k-point, with the atoms held where r²SCAN left them after a search in PBEsol, and corrected for its size", "program": "VASP 6.6.1, with our DFT code for the band gap and the permittivities, and pydefect 0.10.1 for the correction"}, "notes": ["Charges from +1 to −1 were calculated, in a supercell of 56 atoms whose images lie 10.1 Å apart. There, at one mean-value k-point, away from Γ, VASP relaxed seven defect structures with PBEsol, and then, with r²SCAN, the best at each charge that the defect held. A relaxation stops, often at its first step in the second functional, once it is predicted to gain under 4 meV more in the first or 8 meV in the second, and that gain is counted. One that runs out of steps may have up to 50 meV left. The size correction (after Kumagai and Oba) uses a static permittivity of 6.5 to 7.2 by axis.", "Only its likeliest places were calculated, so a lower one may have been missed. Only the nearest neighbours are listed, so longer bonds may be left out.", "The remaining notes are on the crystal's structure and ground state.", "The gap in r²SCAN is typically 20 to 30% too narrow, by our tests."], "caution": "Some of these results are doubtful; see the notes after them.", "values": {"host_band_gap_eV": 5.19, "stable_charges": null, "transition_levels": null}, "structure": {"cell": {"a": 8.142, "b": 5.997, "c": 10.55}, "sites": [["Rb", "4c", 0.0172, 0.25, 0.185], ["Rb", "4c", 0.3407, 0.25, 0.9045], ["Zn", "4c", 0.2578, 0.25, 0.5825], ["H", "4c", 0.1949, 0.25, 0.4337], ["H", "4c", 0.459, 0.25, 0.5937], ["H", "8d", 0.1835, 0.0261, 0.652]], "relaxed_in": "r²SCAN", "starting_structure": "a calculated one from the Materials Project"}, "ground_state": {"method": "r²SCAN", "program": "our DFT code", "energy_above_hull_meV_per_atom": 0, "magnetic_order": "none"}, "notes_on_the_results": {"notes": ["VASP then ran HSE06 on two of the defect's structures and on the perfect cell, with the atoms held. Those are the states that were stable in r²SCAN or might become so, and the hybrid hasn't tested any other charge. The valence-band top is the perfect cell's highest level, moved by r²SCAN's step from its k-point to the true top, and the gap of 5.2 eV is HSE06's by our DFT code.", "The study in r²SCAN has these doubts. A charge more negative than 0 would be unusual for this defect, and isn't counted. Whether a charge more negative than +1 is stable isn't known, since that turns on an energy that this method can't give. The hybrid ran only on its structures, so a level beside a charge of −1 isn't settled here either.", "A carrier is widely spread in the hybrid. In so small a cell its exchange with itself and the size correction then make its level too deep, so that isn't settled.", "A charge of −1 isn't counted, since its last carriers are probably the band's own, which only so small a cell holds near the defect.", "As the Fermi level rises through the gap, the defect's charge seems to go from +1 to −1. (+1/−1) isn't settled, and came out 4.88 eV above the valence-band top and 0.31 eV below the conduction-band bottom. It takes more than one electron at once (negative U), and there the charge 0 lies 0.13 eV higher by a hydrogen-like estimate.", "Counting from the valence-band top, the study from r²SCAN's energies, in the same gap, has (+1/−1) at 5.00 eV. Not all of that study's levels are settled.", "At a charge of +1, it has 5 H at 2.56 to 2.86 Å, 1 Rb at 3.06 Å and 1 Zn at 3.10 Å, and one Rb atom has moved 0.9 Å away from it. At a charge of −1, it has 7 H at 2.59 to 2.96 Å, 1 Zn at 2.97 Å and 1 Rb at 3.00 Å, and one Rb atom has moved 1.6 Å away from it.", "At a charge of −1 a carrier has a wide orbital, which in so small a cell gains up to 0.13 eV too much by exchange with itself, so it may be bound that much less.", "At a charge of −1 at least one starting structure didn't settle, or rearranged the whole cell, and is left out. At a charge of −1 the defect has more electrons than its kind usually holds. The extra electrons may be trapped on the host's atoms beside it, and no run shows whether they would be lower if trapped far away.", "HSE06 often makes so wide a gap too narrow, by a few tenths of an eV or, in the widest, by over 2 eV, so levels may lie further from one edge or both than is given, and one just inside the true gap may be missed."], "on_the_method": {"known_error": "This sort of defect wasn't checked systematically, but donors' levels deeper than 0.1 eV were 0.3 eV from measured ones on average, and anion vacancies' 0.5 eV."}}, "run_times": {"this_property": ["Our DFT code, r²SCAN single point (28 atoms, 24 k-points): 13 s on 4 vCPUs (AMD EPYC).", "Our DFT code, HSE06 single point with band energies (28 atoms, 18 k-points, bands at 4 k-points): 2.6 min on 16 vCPUs (AMD EPYC).", "Our DFT code, r²SCAN single point with band energies (28 atoms, 54 k-points, bands at 4 k-points): 7 s on 16 vCPUs (AMD EPYC).", "Our DFT code, r²SCAN DFPT Γ-point phonons, permittivity and Born charges with their ground state (28 atoms, 24 k-points, further k-points of its own for the field's response): 58 s on 16 vCPUs (AMD EPYC).", "pydefect, finite-size charge corrections, 9 runs: 2 s each on 4 vCPUs, summing to 18 s.", "Its runs, timed or not, include those on the perfect crystal, and the semilocal search for the defect's structures."]}}